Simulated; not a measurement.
{"formula": "ThMg2", "space_group": "Fd-3m", "property": "electric field gradients and quadrupole couplings", "method": {"name": "r²SCAN", "program": "dft", "known_error": "In our tests on 74 crystals, 83 quadrupole couplings of various elements lay typically 10% from the measured ones, and within 25% four times in five, though small ones can be far off."}, "notes": ["The gradients are for atoms at rest. Vzz is the tensor's principal value of largest size. A coupling is the size of eQVzz/h, for the isotope's tabulated quadrupole moment Q (Stone, IAEA, INDC(NDS)-0833, 2021).", "Spin–orbit coupling is left out, which can move the gradients at and beside Th. In our tests it moved some heavy elements' by next to nothing, and Bi's in Bi₂Se₃ by over half."], "structure": {"origin_choice": 2, "cell": {"a": 8.556}, "sites": [["Th", "8a", 0.125, 0.125, 0.125], ["Mg", "16d", 0.5, 0.5, 0.5]], "relaxed_in": "r²SCAN", "starting_structure": "a measured one from the Crystallography Open Database"}, "values": {"sites": {"Th": {"Vzz_1e21_V_per_m2": 0.0}, "Mg": {"Vzz_1e21_V_per_m2": 0.87, "asymmetry": 0.0, "Vzz_axis": "along ⟨111⟩", "isotope": "25Mg", "quadrupole_coupling_size_MHz": 4.19, "highest_NQR_line_MHz": 1.26}}}, "ground_state": {"method": "r²SCAN", "program": "dft", "energy_above_hull_meV_per_atom": 4, "magnetic_order": "none"}, "notes_on_the_results": {"notes": ["Among the atoms of Mg, Vzz lies along 4 different directions."]}, "run_times": {"this_property": ["r²SCAN single point with electric field gradients, 2 runs (6 atoms): 8 s (11×11×11 k-mesh) and 13 s (14×14×14 k-mesh) on 4 vCPUs (AMD EPYC)."]}}